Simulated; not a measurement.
{"formula": "KIO3", "space_group": "R3m", "property": "the electronic and static permittivities, Born charges and optical vibrations at Γ", "method": {"name": "the dielectric response, starting from the crystal as relaxed in HSEsol", "program": "our DFT code", "run_in": "HSEsol", "as_run": ["Our DFT code calculated the response to a field and the vibrations at Γ by perturbation theory in HSEsol, for the relaxed crystal."], "by_quantity": ["birefringence: HSEsol, of the electrons alone, at long wavelengths; in size", "refractive index: HSEsol, of the electrons alone, at long wavelengths"], "in_general": "Perturbation theory gives the electronic permittivity and, except in most magnets, the Born charges. Where it can't take the ground state's functional, another stands in. Harmonic vibrations give the ions' part. Against measurements, r²SCAN's electronic permittivity was typically 5% off (HSE06's 2%), at worst 31% high or 66% low, and the top frequency 3%. Across 120 crystals, r²SCAN's static permittivity was typically 4% off below 20, and 21% above. Our DFT code gives the electrons' response and force constants. A repeat uses VASP. Our own scripts take slopes where runs give only forces or Berry phases, impose symmetry and sum rules, find the modes, and apply Gonze and Lee's formulas.", "caveats": ["At room temperature the crystal is triclinic, so a measurement may be of that form and not of this one."]}, "notes": ["Our DFT code calculated the response to a field and the vibrations at Γ by perturbation theory in HSEsol, for the relaxed crystal."], "structure": {"cell": {"a": 6.204, "c": 7.73}, "sites": [["K", "3a", 0, 0, 0], ["I", "3a", 0, 0, 0.5049], ["O", "9b", 0.1472, 0.8528, 0.3935]], "relaxed_in": "HSEsol", "starting_structure": "a calculated one from the Materials Project"}, "values": {"electronic_permittivity": 3.32, "static_permittivity": 10.2, "refractive_index": 1.823, "birefringence": 0.139, "lowest_optical_vibration_at_Γ_in_cm⁻¹": 80, "highest_vibration_at_Γ_without_the_longitudinal_shift_in_cm⁻¹": 780, "highest_vibration_at_Γ_with_the_longitudinal_shift_in_cm⁻¹": 842}, "notes_on_the_results": {"notes": ["Electronic permittivity ε∞, with the ions held: 3.49 in the plane of a and b and 2.99 along c, with a mean of 3.32. Well below the gap and above the vibrations, the mean gives a refractive index of 1.823, and the birefringence is 0.139, with the lower index for a field along c.", "Born charges in e, as means over directions: K +1.24, I +3.91 (principal values +3.15, +4.29 and +4.29), O −1.72 (principal values −3.18, −0.99 and −0.97). For a shift and a field along c they are +1.21, +3.15 and −1.45.", "Static permittivity, with the ions free and the cell held: 11.2 in the plane of a and b and 8.10 along c, with a mean of 10.2. Of the 6.83 that the ions add to the mean, 4.08 comes from the vibration at 80 cm⁻¹ (kinetic energy 79% K and 12% O), 1.29 from that at 89 cm⁻¹ (82% K and 12% I) and 0.69 from that at 737 cm⁻¹ (87% O and 13% I). The polar vibrations' mean frequency, weighted by what each adds and taken over inverse squares, is 92 cm⁻¹.", "Optical vibrations at Γ, without the longitudinal shift, in cm⁻¹: 80* (×2), 89*, 117, 173* (×2), 300* (×2), 348*, 737* (×2), 780*. Those marked * are infrared-active. The lowest one's kinetic energy is 79% K and 12% O, and the highest one's 92% O. With the field that a long polar wave brings, the highest frequency in any direction is 842 cm⁻¹, and that vibration's kinetic energy is 87% O and 13% I."]}, "run_times": {"this_calculation": ["Our DFT code, HSEsol DFPT Γ-point phonons with their ground state (5 atoms, 108 k-points): 4.9 min on 16 vCPUs (Intel Xeon).", "Our DFT code, HSEsol single point (5 atoms, 32 k-points): 8 s on 16 vCPUs (Intel Xeon).", "Our DFT code, HSEsol DFPT permittivity and Born charges with their ground state (5 atoms, 32 k-points, 144-point k-mesh for the field's response in a reduced basis, 3×3×3 k-mesh for the exact exchange in that response): 4.3 min on 16 vCPUs (Intel Xeon).", "Together these used 2.5 vCPU-hours."]}}